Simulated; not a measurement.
{"material": "amorphous La₀.₇Ti₀.₃O₁.₄₁N₀.₁₆ on GaN", "family": "amorphous insulators on GaN and silicon carbide", "design": {"channel": "GaN", "host": "La", "guest": "Ti", "share": 0.3, "nitrogen": 0.1}, "what": "one cell of amorphous La₀.₇Ti₀.₃O₁.₄₁N₀.₁₆", "formula": "La26Ti11N6O52", "method": "Quenched from the melt with the learned potential PET-MAD, which also gave the vibrations, and relaxed with its cell in r²SCAN (our DFT code). The gap with vibrations is from one snapshot, so its difference from the gap at rest is noisy. A gap is at Γ. It passes over one filled level for every 20 anions, and up to as many empty ones that are spread over fewer than ten atoms. The optical permittivity is from r²SCAN in VASP.", "check_against_measurements": {"summary": "Barriers for holes were compared with 18 photoemission values from three groups, mostly of simple oxides on GaN. A change of insulator within one group's values was 0.63 eV off, against 1.03 eV for predicting no change, but among the metal oxides alone it was hardly better than predicting no change. Barriers for electrons failed the same check (1.6 eV off, no better than no change), and oxynitrides, the interface's own dipole and the other properties are unchecked.", "properties": {"barrier for holes": {"bar": "missed, with an error in a change of 0.63 eV, where 0.5 was allowed and predicting no change gives 1.03", "least_change_taken_as_resolved": "0.65 eV"}}, "failed": {"barrier for electrons": "an error in a change of 1.63 eV, against a bar of 0.50 and 1.60 for predicting no change"}}, "known_limit": "Against 12 measured cases on GaN and SiC, ten of this method's conduction edges were within about 0.8 eV, as often high as low. MgO's was about 3 eV too low, and that of an oxide of Al and Ti 1.5 eV too high. So a change in the barrier for electrons between insulators was no better than predicting none.", "caveats": ["By our own rule, a cell is partly crystallised if its cations' strongest Bragg peak is over half a perfect crystal's. Glassy ones have 0.15 to 0.4 of it, and some lie between.", "The hybrid's gaps of these glasses can miss those of real films by about 2 eV either way. Silica's is 9.9 eV against a measured 8.9 (Afanas'ev and Stesmans, 2000), and MgO's barriers on GaN are 2.3 eV for holes and 0.1 for electrons, against a measured 1.2 and 2.8 (Supardan and colleagues, 2019)."], "quench_ps": 14.1, "partly_crystallised": false, "density_g_cm3": 5.356, "optical_permittivity_zz": 4.429, "gap_ev": {"r2scan": 3.463, "hse06": 4.424, "dielectric_dependent_pbe0": 4.974, "dielectric_dependent_pbe0_with_vibrations": 5.008}, "cations": {"La": {"anions_around": 6.769, "median_bond_angstrom": 2.47}, "Ti": {"anions_around": 4.364, "median_bond_angstrom": 1.864}}, "largest_force_left_ev_angstrom": 0.053, "structure_from_learned_potential": {"lattice_angstrom": [[11.544, 0.0, 0.0], [0.0, 11.544, 0.0], [0.0, 0.0, 11.544]], "sites_fractional": [["Ti", 0.9453, 0.7126, 0.6486], ["La", 0.6395, 0.7603, 0.4747], ["O", 0.182, 0.3828, 0.4531], ["La", 0.1304, 0.2647, 0.9727], ["O", 0.7736, 0.5285, 0.3229], ["N", 0.7739, 0.9056, 0.8618], ["O", 0.3184, 0.9235, 0.1191], ["La", 0.404, 0.7966, 0.253], ["O", 0.0895, 0.1766, 0.3382], ["Ti", 0.9752, 0.1516, 0.2431], ["O", 0.1063, 0.4486, 0.0643], ["O", 0.7907, 0.4371, 0.8596], ["La", 0.6162, 0.5128, 0.957], ["O", 0.0529, 0.4048, 0.8062], ["O", 0.9413, 0.4077, 0.3756], ["O", 0.8534, 0.729, 0.3799], ["O", 0.6335, 0.5574, 0.517], ["O", 0.3582, 0.6851, 0.7196], ["O", 0.2538, 0.1645, 0.8344], ["O", 0.9072, 0.004, 0.2403], ["La", 0.7482, 0.4958, 0.6684], ["O", 0.7142, 0.8938, 0.1309], ["La", 0.67, 0.9721, 0.6795], ["O", 0.8557, 0.0486, 0.6013], ["La", 0.3002, 0.9722, 0.9288], ["O", 0.4519, 0.6515, 0.9658], ["Ti", 0.814, 0.3874, 0.2423], ["O", 0.5922, 0.7002, 0.2725], ["O", 0.0962, 0.8519, 0.3074], ["Ti", 0.7756, 0.7502, 0.8301], ["La", 0.0034, 0.9986, 0.7373], ["La", 0.4784, 0.0771, 0.4495], ["Ti", 0.7961, 0.1775, 0.5272], ["La", 0.2452, 0.0713, 0.2448], ["N", 0.6172, 0.6757, 0.7845], ["O", 0.4245, 0.6998, 0.4573], ["O", 0.2485, 0.6757, 0.2033], ["La", 0.9161, 0.9762, 0.0327], ["O", 0.646, 0.1503, 0.5431], ["O", 0.9379, 0.2938, 0.1754], ["O", 0.3114, 0.4054, 0.9046], ["La", 0.3181, 0.8287, 0.5631], ["La", 0.2075, 0.5196, 0.7791], ["La", 0.115, 0.3923, 0.2639], ["N", 0.9452, 0.5633, 0.5654], ["O", 0.4776, 0.4652, 0.1418], ["O", 0.0385, 0.5992, 0.3008], ["La", 0.9253, 0.9098, 0.4272], ["O", 0.4349, 0.4102, 0.4479], ["O", 0.7959, 0.4734, 0.1104], ["O", 0.8333, 0.3054, 0.6143], ["O", 0.3693, 0.183, 0.6065], ["O", 0.0367, 0.8339, 0.5932], ["La", 0.774, 0.2332, 0.8904], ["La", 0.7063, 0.0658, 0.255], ["Ti", 0.3194, 0.3184, 0.4949], ["N", 0.7973, 0.7661, 0.6485], ["O", 0.7141, 0.9378, 0.4154], ["O", 0.5048, 0.9083, 0.5754], ["O", 0.4719, 0.8877, 0.8527], ["O", 0.0699, 0.1046, 0.1163], ["La", 0.9363, 0.5227, 0.964], ["Ti", 0.0652, 0.756, 0.9333], ["La", 0.3065, 0.5368, 0.0603], ["La", 0.7743, 0.7121, 0.1761], ["Ti", 0.4751, 0.7289, 0.8293], ["O", 0.191, 0.6626, 0.9266], ["O", 0.8489, 0.1721, 0.3784], ["O", 0.4388, 0.115, 0.9779], ["O", 0.5655, 0.4234, 0.7413], ["N", 0.9571, 0.6975, 0.8178], ["O", 0.3402, 0.9355, 0.3864], ["O", 0.2357, 0.9746, 0.6999], ["O", 0.7545, 0.1144, 0.0513], ["La", 0.5679, 0.4978, 0.3203], ["La", 0.6061, 0.9851, 0.9811], ["La", 0.0271, 0.3586, 0.5846], ["Ti", 0.0967, 0.7274, 0.2191], ["O", 0.6757, 0.3168, 0.2573], ["O", 0.2614, 0.2635, 0.1386], ["O", 0.0907, 0.9113, 0.9081], ["O", 0.9569, 0.1299, 0.8858], ["N", 0.9997, 0.7468, 0.0828], ["O", 0.5857, 0.3138, 0.966], ["La", 0.4598, 0.2636, 0.8131], ["La", 0.4585, 0.538, 0.611], ["O", 0.3345, 0.2046, 0.3822], ["La", 0.4707, 0.2544, 0.1267], ["O", 0.3041, 0.3998, 0.6465], ["Ti", 0.2401, 0.128, 0.6826], ["Ti", 0.9146, 0.573, 0.4043], ["O", 0.507, 0.0835, 0.2425], ["O", 0.0965, 0.1651, 0.6351], ["O", 0.7671, 0.664, 0.975], ["O", 0.6298, 0.12, 0.8079]]}, "structure_after_r2scan": {"lattice_angstrom": [[11.607, 0.474, 0.022], [0.474, 11.685, 0.076], [0.022, 0.076, 11.572]], "sites_fractional": [["Ti", 0.9305, 0.7102, 0.6506], ["La", 0.6455, 0.7639, 0.4747], ["O", 0.1861, 0.3674, 0.4658], ["La", 0.1756, 0.2845, 0.9698], ["O", 0.7803, 0.5322, 0.327], ["N", 0.7412, 0.8897, 0.8805], ["O", 0.3694, 0.9196, 0.1068], ["La", 0.3998, 0.7794, 0.2494], ["O", 0.1242, 0.1664, 0.3074], ["Ti", 0.0266, 0.1388, 0.1973], ["O", 0.1006, 0.453, 0.0709], ["O", 0.7883, 0.4282, 0.8679], ["La", 0.6134, 0.5205, 0.9635], ["O", 0.0644, 0.4006, 0.8126], ["O", 0.9468, 0.4006, 0.379], ["O", 0.8519, 0.7299, 0.3876], ["O", 0.6335, 0.5625, 0.5207], ["O", 0.3591, 0.7012, 0.7127], ["O", 0.2613, 0.1645, 0.8185], ["O", 0.9299, 0.0243, 0.2179], ["La", 0.7442, 0.4979, 0.6774], ["O", 0.7284, 0.9006, 0.1408], ["La", 0.644, 0.9694, 0.7093], ["O", 0.8282, 0.0378, 0.6379], ["La", 0.2821, 0.9793, 0.9327], ["O", 0.4372, 0.6559, 0.9609], ["Ti", 0.8279, 0.3891, 0.2473], ["O", 0.5941, 0.703, 0.2701], ["O", 0.077, 0.8348, 0.3159], ["Ti", 0.7605, 0.7421, 0.8382], ["La", 0.007, 0.9964, 0.7327], ["La", 0.5024, 0.0648, 0.4411], ["Ti", 0.7796, 0.1678, 0.5572], ["La", 0.3075, 0.0902, 0.2193], ["N", 0.6096, 0.6729, 0.794], ["O", 0.4228, 0.6995, 0.4511], ["O", 0.2391, 0.6777, 0.1934], ["La", 0.8859, 0.9602, 0.0202], ["O", 0.6263, 0.1583, 0.5615], ["O", 0.9487, 0.2808, 0.1759], ["O", 0.3059, 0.4115, 0.8932], ["La", 0.3238, 0.84, 0.5519], ["La", 0.1913, 0.5166, 0.7545], ["La", 0.127, 0.3859, 0.2673], ["N", 0.9469, 0.5582, 0.5688], ["O", 0.4881, 0.4864, 0.1451], ["O", 0.0399, 0.5887, 0.3047], ["La", 0.9167, 0.9172, 0.425], ["O", 0.4317, 0.4263, 0.4425], ["O", 0.8016, 0.4728, 0.1178], ["O", 0.8237, 0.298, 0.6305], ["O", 0.3636, 0.1709, 0.5904], ["O", 0.0097, 0.8346, 0.5957], ["La", 0.7545, 0.2277, 0.883], ["La", 0.7316, 0.0952, 0.2551], ["Ti", 0.3361, 0.3186, 0.4915], ["N", 0.7785, 0.7554, 0.6549], ["O", 0.7026, 0.9492, 0.4093], ["O", 0.5069, 0.902, 0.5739], ["O", 0.4616, 0.8953, 0.8598], ["O", 0.1327, 0.1038, 0.0807], ["La", 0.935, 0.511, 0.9631], ["Ti", 0.0561, 0.7447, 0.93], ["La", 0.3007, 0.538, 0.0538], ["La", 0.7745, 0.7104, 0.1781], ["Ti", 0.465, 0.7375, 0.8301], ["O", 0.1801, 0.6432, 0.9109], ["O", 0.8531, 0.1422, 0.4225], ["O", 0.3927, 0.1368, 0.0141], ["O", 0.5695, 0.4241, 0.7345], ["N", 0.9473, 0.6915, 0.8191], ["O", 0.3572, 0.9413, 0.3687], ["O", 0.2344, 0.9717, 0.6997], ["O", 0.7293, 0.119, 0.0502], ["La", 0.5751, 0.504, 0.3274], ["La", 0.5737, 0.9929, 0.0172], ["La", 0.0107, 0.3403, 0.5684], ["Ti", 0.0857, 0.7175, 0.2219], ["O", 0.6946, 0.32, 0.2674], ["O", 0.2857, 0.3217, 0.1448], ["O", 0.0854, 0.8949, 0.9034], ["O", 0.9206, 0.1003, 0.8791], ["N", 0.9928, 0.7406, 0.0818], ["O", 0.5718, 0.327, 0.9614], ["La", 0.4534, 0.2786, 0.7973], ["La", 0.4556, 0.5448, 0.608], ["O", 0.3714, 0.2199, 0.3686], ["La", 0.488, 0.2801, 0.1307], ["O", 0.3301, 0.3946, 0.6487], ["Ti", 0.2403, 0.1227, 0.6722], ["Ti", 0.9158, 0.5737, 0.4083], ["O", 0.5321, 0.0924, 0.2268], ["O", 0.0906, 0.158, 0.6324], ["O", 0.7625, 0.6563, 0.9809], ["O", 0.5974, 0.1189, 0.8281]]}, "run_times": ["r²SCAN and HSE06 on the channel's crystal in our DFT code (4 atoms): 11 s on 16 vCPUs (Intel Xeon).", "melt, quench and vibrations of the glass with PET-MAD, 6 runs (95 atoms): 1,873 to 1,937 s each on 4 vCPUs (AMD EPYC).", "r²SCAN relaxation of the glass in our DFT code, 6 runs (95 atoms): 375 to 842 s each on 16 vCPUs (Intel Xeon).", "levels of the glass in our DFT code, once with HSE06 and twice with dielectric-dependent PBE0, 6 runs (95 atoms): 301 to 638 s each on 16 vCPUs (AMD EPYC, Intel Xeon).", "melt and quench of the insulator on the channel with PET-MAD, 10 runs (277 atoms): 719 to 3,154 s each on 16 vCPUs (AMD EPYC, Intel Xeon).", "r²SCAN relaxation of the stack in our DFT code, 10 runs (367 atoms): 475 to 1,443 s each on 16 vCPUs (AMD EPYC, Intel Xeon)."]}